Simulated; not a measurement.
{"material": "amorphous Nd₀.₆Ga₀.₄O₀.₉₁N₀.₃₉ on InP", "family": "amorphous insulators on silicon, germanium and other cubic channels", "design": {"channel": "InP", "host": "Nd", "guest": "Ga", "share": 0.4, "nitrogen": 0.3}, "what": "one periodic stack of amorphous Nd₀.₆Ga₀.₄O₀.₉₁N₀.₃₉ and InP(001), with two interfaces", "formula": "Ga26In48Nd39N29O66P40", "method": "A stack is periodic, with two abrupt interfaces on InP(001), and has no native oxide, interlayer, hydrogen or fixed charge. Both of the channel's faces end in In. The insulator has just enough extra anions to take the electrons of the faces' cut bonds. The insulator was melted and quenched between the faces by the learned potential PET-MAD, with every mass set to 25 u, under restraints that keep the channel whole, its back bonds free of anions, the anions apart and the film unpolarised. Then r²SCAN relaxed it for up to about eight steps at one k-point, with the channel's inner planes held, and lined up the two sides by the potentials at their atoms. The insulator's edges are medians over 6 cells of the glass alone, which PET-MAD quenched and r²SCAN relaxed. They are from PBE0 with 1/ε∞ of exact exchange, in one snapshot of PET-MAD's zero-point and 300 K vibrations. The channel's edges are HSE06's at r²SCAN's lattice, with the valence edge raised as spin–orbit coupling raises r²SCAN's. The code is our DFT code, but for the channel's lattice and spin–orbit shift and the glass's ε∞, which are VASP's.", "check_against_measurements": {"summary": "This method failed its check, against internal photoemission from one group on 12 channels and photoemission from seven groups on silicon. Between channels, a change in the insulator's conduction edge over the channel's valence edge was 0.68 eV off (root mean square), where 0.5 was allowed and predicting no change gives 0.70. A change of insulator was 0.69 eV off for electrons, against 0.64, and 0.87 for holes, against 0.92. Without silica, both were about twice as far off as predicting no change. Against internal photoemission, the conduction edges of insulators other than silica lay 0.5 eV too low on silicon, on average, and 0.5 eV too high on germanium. Barriers for holes were 0.7 eV too high on average, and Al₂O₃'s and HfO₂'s on silicon 0.9 to 2.3 eV too high. Nine of the alloy channels weren't compared, SiGe among them. The channel's gap, which the barrier for electrons subtracts, is unchecked, as are the density, the permittivity and the bonds.", "properties": {}}, "known_limit": "Where our DFT code holds a lanthanide's 4f shell in the core, it uses pslibrary's PAW files with an added f projector. That projector was set by agreement with VASP, so a repeat in VASP isn't wholly independent.", "caveats": ["The potential feels no long-range field, and it sets where the ions near the interface end up, and so the interface's dipole. Melting eight pairs again in r²SCAN moved their mean barriers by up to 0.7 eV, and the standard errors leave that out.", "A stack has a gap if r²SCAN gives it over 0.3 eV at its one k-point. The others are averaged in, and the mean is unsound if they are the majority.", "The learned potential treated Nd as La. DFT has Nd with its 4f shell in the core, so the edges leave out any 4f levels.", "By our own rule, a cell is partly crystallised if its cations' strongest Bragg peak is over half a perfect crystal's. Glassy ones have 0.15 to 0.4 of it, and some lie between.", "The hybrid's gaps of these glasses can miss those of real films by about 2 eV either way. Silica's is 9.9 eV against a measured 8.9 (Afanas'ev and Stesmans, 2000)."], "this_stack": {"electron_barrier_ev": 2.02, "hole_barrier_ev": 0.216, "r2scan_gap_at_one_k_point_ev": 0.072}, "mean_of_all_stacks": {"electron_barrier_ev": 1.635, "hole_barrier_ev": 0.602, "percent_with_a_gap": 70.0}, "partly_crystallised": false, "strongest_bragg_peak_of_the_cations": 0.196, "mean_atom_of_the_channel_faces": {"bonds_to_insulator_anions": 1.812, "bonds_to_insulator_cations": 0.062, "bonds_along_the_face": 0.125, "share_with_under_four_bonds": 0.062}, "largest_force_left_ev_angstrom": 0.564, "quench_ps": 14.1, "structure_from_learned_potential": {"lattice_angstrom": [[11.81, 0.0, 0.0], [0.0, 11.81, 0.0], [0.0, 0.0, 34.981]], "sites_fractional": [["In", 0.0009, 0.0108, 0.4182], ["In", 0.3032, 0.2977, 0.4152], ["In", 0.9994, 0.5044, 0.4228], ["In", 0.2149, 0.7363, 0.4254], ["In", 0.568, 0.0727, 0.4154], ["In", 0.7681, 0.2906, 0.4266], ["In", 0.4568, 0.477, 0.4172], ["In", 0.7945, 0.7882, 0.4263], ["P", 0.1292, 0.3789, 0.3807], ["P", 0.3855, 0.127, 0.3812], ["P", 0.1243, 0.8797, 0.3788], ["P", 0.3694, 0.6396, 0.3802], ["P", 0.6298, 0.3913, 0.381], ["P", 0.8769, 0.1461, 0.3812], ["P", 0.6362, 0.8881, 0.3846], ["P", 0.8808, 0.637, 0.3804], ["In", 0.0066, 0.2565, 0.3375], ["In", 0.2555, 0.0014, 0.3385], ["In", 0.0037, 0.7535, 0.3368], ["In", 0.2525, 0.5057, 0.3378], ["In", 0.5089, 0.259, 0.3376], ["In", 0.7589, 0.0087, 0.3382], ["In", 0.5048, 0.7581, 0.3396], ["In", 0.7559, 0.5105, 0.3385], ["P", 0.125, 0.125, 0.2954], ["P", 0.375, 0.375, 0.2954], ["P", 0.125, 0.625, 0.2954], ["P", 0.375, 0.875, 0.2954], ["P", 0.625, 0.125, 0.2954], ["P", 0.875, 0.375, 0.2954], ["P", 0.625, 0.625, 0.2954], ["P", 0.875, 0.875, 0.2954], ["In", 0.0, 0.0, 0.2532], ["In", 0.25, 0.25, 0.2532], ["In", 0.0, 0.5, 0.2532], ["In", 0.25, 0.75, 0.2532], ["In", 0.5, 0.0, 0.2532], ["In", 0.75, 0.25, 0.2532], ["In", 0.5, 0.5, 0.2532], ["In", 0.75, 0.75, 0.2532], ["P", 0.125, 0.375, 0.211], ["P", 0.375, 0.125, 0.211], ["P", 0.125, 0.875, 0.211], ["P", 0.375, 0.625, 0.211], ["P", 0.625, 0.375, 0.211], ["P", 0.875, 0.125, 0.211], ["P", 0.625, 0.875, 0.211], ["P", 0.875, 0.625, 0.211], ["In", 0.0, 0.25, 0.1688], ["In", 0.25, 0.0, 0.1688], ["In", 0.0, 0.75, 0.1688], ["In", 0.25, 0.5, 0.1688], ["In", 0.5, 0.25, 0.1688], ["In", 0.75, 0.0, 0.1688], ["In", 0.5, 0.75, 0.1688], ["In", 0.75, 0.5, 0.1688], ["P", 0.125, 0.125, 0.1266], ["P", 0.375, 0.375, 0.1266], ["P", 0.125, 0.625, 0.1266], ["P", 0.375, 0.875, 0.1266], ["P", 0.625, 0.125, 0.1266], ["P", 0.875, 0.375, 0.1266], ["P", 0.625, 0.625, 0.1266], ["P", 0.875, 0.875, 0.1266], ["In", 0.004, 0.9984, 0.0808], ["In", 0.2573, 0.2398, 0.0833], ["In", 0.0066, 0.4939, 0.0866], ["In", 0.247, 0.7536, 0.0842], ["In", 0.5009, 0.9975, 0.0839], ["In", 0.7553, 0.2463, 0.0837], ["In", 0.4996, 0.499, 0.0854], ["In", 0.7522, 0.7498, 0.0853], ["P", 0.1419, 0.3815, 0.0419], ["P", 0.3681, 0.1021, 0.0369], ["P", 0.1265, 0.8662, 0.0345], ["P", 0.3815, 0.631, 0.0439], ["P", 0.6192, 0.3684, 0.0425], ["P", 0.8861, 0.135, 0.0356], ["P", 0.6322, 0.8739, 0.0405], ["P", 0.8745, 0.6135, 0.046], ["In", 0.003, 0.2962, 0.9971], ["In", 0.2877, 0.9444, 0.987], ["In", 0.0072, 0.7094, 0.001], ["In", 0.2501, 0.5248, 0.0004], ["In", 0.5072, 0.2285, 0.003], ["In", 0.7376, 0.0111, 0.9988], ["In", 0.512, 0.7406, 0.999], ["In", 0.7495, 0.4931, 0.0038], ["Nd", 0.9191, 0.0328, 0.8305], ["N", 0.4793, 0.0385, 0.9043], ["Nd", 0.9864, 0.5192, 0.9147], ["Nd", 0.8116, 0.2158, 0.9346], ["O", 0.1473, 0.6844, 0.8082], ["Nd", 0.7449, 0.3048, 0.8435], ["O", 0.8724, 0.8732, 0.8756], ["N", 0.0919, 0.2653, 0.7108], ["Ga", 0.0087, 0.92, 0.4926], ["N", 0.9274, 0.1547, 0.6081], ["Nd", 0.025, 0.3043, 0.646], ["O", 0.1238, 0.8182, 0.5022], ["N", 0.0774, 0.9531, 0.6685], ["N", 0.8203, 0.1808, 0.7973], ["O", 0.0377, 0.0639, 0.7654], ["O", 0.444, 0.5392, 0.4747], ["Ga", 0.7821, 0.085, 0.6053], ["Nd", 0.7701, 0.0644, 0.5005], ["O", 0.4102, 0.3684, 0.8684], ["Ga", 0.5496, 0.1698, 0.9219], ["N", 0.5895, 0.7051, 0.7485], ["O", 0.4155, 0.8315, 0.8738], ["O", 0.1156, 0.4267, 0.6059], ["Nd", 0.423, 0.1265, 0.755], ["Nd", 0.475, 0.7048, 0.8197], ["N", 0.954, 0.8233, 0.7385], ["O", 0.6441, 0.6241, 0.9773], ["O", 0.882, 0.2199, 0.5234], ["Nd", 0.2335, 0.8008, 0.567], ["Nd", 0.2346, 0.4496, 0.5025], ["Nd", 0.779, 0.6941, 0.8555], ["O", 0.0949, 0.3239, 0.5157], ["Nd", 0.8858, 0.2359, 0.7372], ["N", 0.1726, 0.2612, 0.8619], ["N", 0.6754, 0.2237, 0.7229], ["Nd", 0.2834, 0.0751, 0.6636], ["Nd", 0.2968, 0.3576, 0.6104], ["O", 0.1533, 0.7873, 0.8974], ["Ga", 0.4581, 0.7999, 0.6227], ["N", 0.5895, 0.4893, 0.6237], ["O", 0.07, 0.4483, 0.7794], ["Ga", 0.7496, 0.9423, 0.9023], ["O", 0.6386, 0.1399, 0.9724], ["Ga", 0.2453, 0.1713, 0.8269], ["O", 0.0795, 0.293, 0.9422], ["O", 0.4548, 0.1185, 0.5237], ["N", 0.5063, 0.715, 0.6653], ["O", 0.1502, 0.6079, 0.54], ["O", 0.4, 0.2765, 0.7141], ["Nd", 0.4966, 0.7312, 0.4688], ["O", 0.3172, 0.2756, 0.474], ["O", 0.7008, 0.1268, 0.561], ["Ga", 0.8908, 0.5022, 0.6865], ["O", 0.8512, 0.4394, 0.7333], ["N", 0.8789, 0.4078, 0.4571], ["N", 0.119, 0.6047, 0.4547], ["O", 0.9753, 0.101, 0.8917], ["Nd", 0.6665, 0.0357, 0.692], ["O", 0.3233, 0.5195, 0.6521], ["Nd", 0.4973, 0.2862, 0.5005], ["O", 0.1157, 0.6026, 0.9694], ["O", 0.6762, 0.904, 0.5197], ["Nd", 0.3002, 0.6606, 0.914], ["Nd", 0.0033, 0.57, 0.5885], ["O", 0.8962, 0.7432, 0.9542], ["Nd", 0.6732, 0.5171, 0.7554], ["Nd", 0.2128, 0.4458, 0.8214], ["Nd", 0.76, 0.5618, 0.5019], ["O", 0.3731, 0.3997, 0.5484], ["N", 0.3251, 0.041, 0.821], ["Ga", 0.6709, 0.1613, 0.7738], ["Ga", 0.1589, 0.1593, 0.7442], ["N", 0.772, 0.6183, 0.6833], ["O", 0.8166, 0.6668, 0.6037], ["O", 0.4202, 0.8475, 0.5187], ["Ga", 0.9458, 0.3497, 0.5035], ["O", 0.1739, 0.1984, 0.6152], ["Nd", 0.0673, 0.1368, 0.5547], ["Nd", 0.5128, 0.0852, 0.5873], ["N", 0.8598, 0.4345, 0.6349], ["O", 0.9354, 0.9714, 0.5362], ["O", 0.8664, 0.3917, 0.9722], ["Nd", 0.1919, 0.8959, 0.7787], ["Ga", 0.4968, 0.3622, 0.8233], ["Ga", 0.5531, 0.8369, 0.5466], ["O", 0.8095, 0.6479, 0.7906], ["Nd", 0.7755, 0.3259, 0.5759], ["Nd", 0.8095, 0.8215, 0.5631], ["N", 0.5251, 0.4804, 0.7082], ["O", 0.7212, 0.8462, 0.6959], ["O", 0.6359, 0.8148, 0.8272], ["Ga", 0.0423, 0.2424, 0.8908], ["O", 0.4635, 0.012, 0.691], ["Ga", 0.7377, 0.5509, 0.6337], ["Nd", 0.5493, 0.0124, 0.836], ["O", 0.6441, 0.4141, 0.5326], ["Ga", 0.6397, 0.7073, 0.696], ["N", 0.4017, 0.8237, 0.9594], ["O", 0.4077, 0.4473, 0.7892], ["Ga", 0.171, 0.8235, 0.6573], ["Nd", 0.8907, 0.7901, 0.6698], ["Nd", 0.5535, 0.467, 0.9088], ["Nd", 0.5658, 0.3039, 0.6737], ["Ga", 0.7405, 0.7057, 0.9437], ["Nd", 0.412, 0.8231, 0.7169], ["Ga", 0.0841, 0.7494, 0.8511], ["N", 0.2561, 0.0383, 0.7303], ["O", 0.3391, 0.8403, 0.4481], ["O", 0.6654, 0.1495, 0.6341], ["N", 0.6557, 0.2804, 0.9038], ["O", 0.0951, 0.7474, 0.6157], ["Nd", 0.0063, 0.9176, 0.9264], ["Nd", 0.2798, 0.3352, 0.9179], ["Ga", 0.9587, 0.0409, 0.6473], ["O", 0.2388, 0.2508, 0.7815], ["Nd", 0.9928, 0.6326, 0.7646], ["O", 0.3694, 0.8163, 0.7817], ["Nd", 0.3029, 0.0009, 0.4912], ["O", 0.8257, 0.0045, 0.9465], ["Nd", 0.5053, 0.5477, 0.5654], ["N", 0.0522, 0.5308, 0.695], ["O", 0.7607, 0.5798, 0.91], ["N", 0.6472, 0.1772, 0.4547], ["Ga", 0.1137, 0.4122, 0.7295], ["N", 0.6166, 0.0084, 0.7667], ["O", 0.2135, 0.9995, 0.5474], ["N", 0.8823, 0.0662, 0.6948], ["O", 0.7308, 0.0577, 0.8673], ["O", 0.4196, 0.2101, 0.6293], ["N", 0.5602, 0.2203, 0.8109], ["O", 0.4541, 0.6024, 0.8792], ["O", 0.1758, 0.5022, 0.8887], ["O", 0.4527, 0.2746, 0.9485], ["O", 0.6868, 0.6772, 0.4541], ["O", 0.6255, 0.4658, 0.8303], ["Nd", 0.7307, 0.8352, 0.7664], ["N", 0.6564, 0.8251, 0.9201], ["Ga", 0.2131, 0.5868, 0.6875], ["O", 0.6106, 0.6866, 0.5327], ["N", 0.8898, 0.9141, 0.454], ["O", 0.3959, 0.7006, 0.5852], ["Ga", 0.5035, 0.8823, 0.9198], ["O", 0.0867, 0.9067, 0.8373], ["O", 0.1823, 0.9983, 0.9428], ["Ga", 0.479, 0.5564, 0.6628], ["O", 0.2559, 0.4884, 0.7292], ["O", 0.8355, 0.939, 0.62], ["Ga", 0.9898, 0.9722, 0.7214], ["O", 0.3112, 0.8846, 0.6311], ["O", 0.3499, 0.5001, 0.9513], ["O", 0.9161, 0.6873, 0.5205], ["Nd", 0.2778, 0.965, 0.8829], ["Ga", 0.0631, 0.673, 0.5005], ["O", 0.9147, 0.338, 0.8859], ["N", 0.2311, 0.7406, 0.6981], ["O", 0.8911, 0.4509, 0.5427], ["N", 0.5605, 0.8932, 0.5959], ["O", 0.9707, 0.6463, 0.8635], ["Ga", 0.3984, 0.4241, 0.7352], ["O", 0.0959, 0.0384, 0.4696]]}, "structure_after_r2scan": {"lattice_angstrom": [[11.81, 0.0, 0.0], [0.0, 11.81, 0.0], [0.0, 0.0, 34.981]], "sites_fractional": [["In", 0.9921, 0.0028, 0.423], ["In", 0.2949, 0.2944, 0.4146], ["In", 0.9884, 0.4961, 0.4265], ["In", 0.2067, 0.7241, 0.4297], ["In", 0.5616, 0.0682, 0.419], ["In", 0.7586, 0.2818, 0.4309], ["In", 0.4507, 0.4773, 0.4203], ["In", 0.7821, 0.7824, 0.4304], ["P", 0.1214, 0.3787, 0.3815], ["P", 0.3833, 0.1245, 0.3815], ["P", 0.1195, 0.874, 0.3825], ["P", 0.3626, 0.6378, 0.3818], ["P", 0.6257, 0.3884, 0.3838], ["P", 0.8737, 0.1426, 0.3841], ["P", 0.6328, 0.8868, 0.3857], ["P", 0.8752, 0.6342, 0.3834], ["In", 0.002, 0.2517, 0.3385], ["In", 0.2499, 0.9956, 0.34], ["In", 0.0001, 0.7501, 0.3387], ["In", 0.2496, 0.5035, 0.3386], ["In", 0.5075, 0.2571, 0.3387], ["In", 0.757, 0.0067, 0.3397], ["In", 0.5021, 0.7563, 0.3411], ["In", 0.7527, 0.5075, 0.3401], ["P", 0.125, 0.125, 0.2954], ["P", 0.375, 0.375, 0.2954], ["P", 0.125, 0.625, 0.2954], ["P", 0.375, 0.875, 0.2954], ["P", 0.625, 0.125, 0.2954], ["P", 0.875, 0.375, 0.2954], ["P", 0.625, 0.625, 0.2954], ["P", 0.875, 0.875, 0.2954], ["In", 0.0, 0.0, 0.2532], ["In", 0.25, 0.25, 0.2532], ["In", 0.0, 0.5, 0.2532], ["In", 0.25, 0.75, 0.2532], ["In", 0.5, 0.0, 0.2532], ["In", 0.75, 0.25, 0.2532], ["In", 0.5, 0.5, 0.2532], ["In", 0.75, 0.75, 0.2532], ["P", 0.125, 0.375, 0.211], ["P", 0.375, 0.125, 0.211], ["P", 0.125, 0.875, 0.211], ["P", 0.375, 0.625, 0.211], ["P", 0.625, 0.375, 0.211], ["P", 0.875, 0.125, 0.211], ["P", 0.625, 0.875, 0.211], ["P", 0.875, 0.625, 0.211], ["In", 0.0, 0.25, 0.1688], ["In", 0.25, 0.0, 0.1688], ["In", 0.0, 0.75, 0.1688], ["In", 0.25, 0.5, 0.1688], ["In", 0.5, 0.25, 0.1688], ["In", 0.75, 0.0, 0.1688], ["In", 0.5, 0.75, 0.1688], ["In", 0.75, 0.5, 0.1688], ["P", 0.125, 0.125, 0.1266], ["P", 0.375, 0.375, 0.1266], ["P", 0.125, 0.625, 0.1266], ["P", 0.375, 0.875, 0.1266], ["P", 0.625, 0.125, 0.1266], ["P", 0.875, 0.375, 0.1266], ["P", 0.625, 0.625, 0.1266], ["P", 0.875, 0.875, 0.1266], ["In", 0.0047, 0.9975, 0.0804], ["In", 0.2576, 0.2388, 0.0818], ["In", 0.0073, 0.4936, 0.0855], ["In", 0.2469, 0.7521, 0.0833], ["In", 0.5001, 0.9977, 0.0826], ["In", 0.7547, 0.2455, 0.0828], ["In", 0.4994, 0.4981, 0.0846], ["In", 0.752, 0.749, 0.0846], ["P", 0.1408, 0.3811, 0.0401], ["P", 0.3652, 0.0984, 0.0348], ["P", 0.1187, 0.8581, 0.034], ["P", 0.3823, 0.6314, 0.043], ["P", 0.612, 0.3614, 0.0419], ["P", 0.8887, 0.1339, 0.0361], ["P", 0.6313, 0.8723, 0.0398], ["P", 0.8702, 0.6089, 0.045], ["In", 0.9973, 0.2948, 0.9957], ["In", 0.2723, 0.9368, 0.9862], ["In", 0.9974, 0.7032, 0.9972], ["In", 0.2498, 0.5268, 0.9989], ["In", 0.5089, 0.2179, 0.9985], ["In", 0.7428, 0.009, 0.999], ["In", 0.5104, 0.7419, 0.9967], ["In", 0.7434, 0.4853, 0.004], ["Nd", 0.8843, 0.0334, 0.8317], ["N", 0.4625, 0.0388, 0.9029], ["Nd", 0.9907, 0.5218, 0.9138], ["Nd", 0.7961, 0.2123, 0.933], ["O", 0.11, 0.7159, 0.8048], ["Nd", 0.7513, 0.3315, 0.8434], ["O", 0.8518, 0.8652, 0.8738], ["N", 0.0418, 0.249, 0.7154], ["Ga", 0.9964, 0.9093, 0.4972], ["N", 0.9017, 0.139, 0.6112], ["Nd", 0.9978, 0.2867, 0.6482], ["O", 0.106, 0.8024, 0.5083], ["N", 0.0415, 0.9282, 0.6714], ["N", 0.7925, 0.1886, 0.8017], ["O", 0.0004, 0.0397, 0.7678], ["O", 0.433, 0.5338, 0.4786], ["Ga", 0.7553, 0.0728, 0.6064], ["Nd", 0.7559, 0.0543, 0.5055], ["O", 0.412, 0.3515, 0.8728], ["Ga", 0.528, 0.1822, 0.9088], ["N", 0.5592, 0.687, 0.751], ["O", 0.4092, 0.8278, 0.8741], ["O", 0.0923, 0.4139, 0.6133], ["Nd", 0.405, 0.1007, 0.7537], ["Nd", 0.4657, 0.6955, 0.8161], ["N", 0.909, 0.8035, 0.7373], ["O", 0.637, 0.6134, 0.9772], ["O", 0.8684, 0.2062, 0.5269], ["Nd", 0.2042, 0.7779, 0.5721], ["Nd", 0.2191, 0.4394, 0.5064], ["Nd", 0.7695, 0.6905, 0.853], ["O", 0.0836, 0.3101, 0.5216], ["Nd", 0.8449, 0.2022, 0.7367], ["N", 0.1681, 0.2524, 0.8646], ["N", 0.6227, 0.1797, 0.7278], ["Nd", 0.2563, 0.0507, 0.6647], ["Nd", 0.2691, 0.3385, 0.6116], ["O", 0.1484, 0.7779, 0.8971], ["Ga", 0.4231, 0.7809, 0.6265], ["N", 0.561, 0.469, 0.6264], ["O", 0.0348, 0.4434, 0.7851], ["Ga", 0.7355, 0.9318, 0.9042], ["O", 0.6502, 0.1406, 0.9739], ["Ga", 0.2267, 0.1586, 0.8276], ["O", 0.0744, 0.2961, 0.9414], ["O", 0.4238, 0.109, 0.5269], ["N", 0.4682, 0.6911, 0.669], ["O", 0.1288, 0.5918, 0.5452], ["O", 0.3679, 0.253, 0.7162], ["Nd", 0.4843, 0.7204, 0.4764], ["O", 0.3123, 0.2914, 0.4734], ["O", 0.6746, 0.1271, 0.5631], ["Ga", 0.8601, 0.4801, 0.6881], ["O", 0.8029, 0.3937, 0.7284], ["N", 0.867, 0.4011, 0.4621], ["N", 0.1114, 0.5894, 0.4598], ["O", 0.9456, 0.112, 0.8906], ["Nd", 0.6322, 0.0085, 0.6895], ["O", 0.2949, 0.4858, 0.6569], ["Nd", 0.4817, 0.2744, 0.5043], ["O", 0.1106, 0.5954, 0.9681], ["O", 0.6634, 0.8992, 0.5305], ["Nd", 0.2993, 0.6576, 0.9104], ["Nd", 0.9785, 0.5509, 0.5915], ["O", 0.8871, 0.7158, 0.9491], ["Nd", 0.653, 0.5006, 0.7546], ["Nd", 0.1896, 0.4202, 0.8202], ["Nd", 0.7439, 0.5457, 0.5045], ["O", 0.3543, 0.3892, 0.5523], ["N", 0.3019, 0.0261, 0.8218], ["Ga", 0.6415, 0.1562, 0.782], ["Ga", 0.1221, 0.1429, 0.7448], ["N", 0.7386, 0.5962, 0.6867], ["O", 0.7992, 0.6557, 0.6092], ["O", 0.4102, 0.8345, 0.5248], ["Ga", 0.935, 0.3366, 0.5076], ["O", 0.1472, 0.1807, 0.6192], ["Nd", 0.0461, 0.1189, 0.5598], ["Nd", 0.4912, 0.077, 0.5892], ["N", 0.835, 0.4189, 0.6351], ["O", 0.9192, 0.9589, 0.5407], ["O", 0.8547, 0.3811, 0.9715], ["Nd", 0.1741, 0.9041, 0.7859], ["Ga", 0.4782, 0.3407, 0.824], ["Ga", 0.5388, 0.8263, 0.5549], ["O", 0.7938, 0.6318, 0.7905], ["Nd", 0.7562, 0.3149, 0.5774], ["Nd", 0.802, 0.804, 0.5634], ["N", 0.4953, 0.4551, 0.7119], ["O", 0.6838, 0.8244, 0.6954], ["O", 0.6235, 0.8034, 0.8262], ["Ga", 0.0315, 0.2442, 0.8906], ["O", 0.4312, 0.9838, 0.6959], ["Ga", 0.7108, 0.5329, 0.6356], ["Nd", 0.529, 0.9905, 0.8369], ["O", 0.6249, 0.4046, 0.535], ["Ga", 0.6041, 0.6864, 0.6974], ["N", 0.3893, 0.8188, 0.9587], ["O", 0.3725, 0.4168, 0.7925], ["Ga", 0.134, 0.7986, 0.6606], ["Nd", 0.8498, 0.7716, 0.6674], ["Nd", 0.538, 0.4657, 0.9107], ["Nd", 0.5281, 0.2787, 0.6769], ["Ga", 0.7265, 0.692, 0.9409], ["Nd", 0.3715, 0.8001, 0.7181], ["Ga", 0.0638, 0.7549, 0.8526], ["N", 0.2225, 0.025, 0.7316], ["O", 0.3276, 0.8253, 0.4549], ["O", 0.6378, 0.1332, 0.6368], ["N", 0.6489, 0.2838, 0.8995], ["O", 0.0624, 0.7273, 0.6174], ["Nd", 0.9973, 0.9221, 0.9183], ["Nd", 0.2703, 0.3388, 0.9175], ["Ga", 0.9276, 0.0211, 0.6491], ["O", 0.1947, 0.2358, 0.7834], ["Nd", 0.9774, 0.6323, 0.7644], ["O", 0.3469, 0.8091, 0.7832], ["Nd", 0.2865, 0.9756, 0.5], ["O", 0.8245, 0.9972, 0.9457], ["Nd", 0.4874, 0.5331, 0.5679], ["N", 0.0163, 0.5132, 0.7009], ["O", 0.7244, 0.5737, 0.9039], ["N", 0.6358, 0.1712, 0.4609], ["Ga", 0.0699, 0.3936, 0.7354], ["N", 0.6083, 0.9985, 0.766], ["O", 0.1882, 0.9765, 0.5551], ["N", 0.8445, 0.0385, 0.6959], ["O", 0.7037, 0.0381, 0.8679], ["O", 0.3926, 0.1895, 0.6331], ["N", 0.5172, 0.1911, 0.814], ["O", 0.4437, 0.5927, 0.8745], ["O", 0.1726, 0.4986, 0.8873], ["O", 0.4471, 0.2741, 0.9462], ["O", 0.6742, 0.6748, 0.4599], ["O", 0.6069, 0.444, 0.8195], ["Nd", 0.7093, 0.8154, 0.7633], ["N", 0.6421, 0.8234, 0.9268], ["Ga", 0.1796, 0.5566, 0.6906], ["O", 0.5996, 0.6768, 0.5401], ["N", 0.8758, 0.9102, 0.4594], ["O", 0.3685, 0.6799, 0.5888], ["Ga", 0.4916, 0.8826, 0.9201], ["O", 0.0648, 0.9215, 0.8487], ["O", 0.1672, 0.9929, 0.9421], ["Ga", 0.4494, 0.531, 0.6654], ["O", 0.2202, 0.4613, 0.7339], ["O", 0.804, 0.9229, 0.6198], ["Ga", 0.9578, 0.9484, 0.7221], ["O", 0.275, 0.8608, 0.6375], ["O", 0.3506, 0.5031, 0.9497], ["O", 0.8976, 0.669, 0.5234], ["Nd", 0.2679, 0.9561, 0.8843], ["Ga", 0.0473, 0.657, 0.5045], ["O", 0.912, 0.3498, 0.8852], ["N", 0.1942, 0.7121, 0.7008], ["O", 0.8737, 0.4375, 0.5457], ["N", 0.5182, 0.8882, 0.6035], ["O", 0.959, 0.644, 0.8647], ["Ga", 0.3651, 0.3988, 0.7379], ["O", 0.0884, 0.0241, 0.4753]]}, "definitions": "The barrier for holes is the channel's valence edge less the insulator's, and that for electrons is the insulator's conduction edge less the channel's. By our own rule, the glass's valence edge passes over one filled level for every 20 anions, which in oxides usually puts it 0.2 to 0.7 eV under the highest, and with nitrogen can put it further. Its conduction edge passes over up to as many empty levels that are spread over fewer than ten atoms.", "run_times": ["r²SCAN and HSE06 on the channel's crystal in our DFT code (8 atoms): 28 s on 16 vCPUs (AMD EPYC).", "melt, quench and vibrations of the glass with PET-MAD, 6 runs (104 atoms): 2,461 to 2,676 s each on 4 vCPUs (AMD EPYC).", "r²SCAN relaxation of the glass in our DFT code, 6 runs (104 atoms): 137 to 1,265 s each on 16 vCPUs (AMD EPYC, Intel Xeon).", "levels of the glass in our DFT code, once with HSE06 and twice with dielectric-dependent PBE0, 6 runs (104 atoms): 295 to 627 s each on 16 vCPUs (AMD EPYC, Intel Xeon).", "melt and quench of the insulator on the channel with PET-MAD, 10 runs (248 atoms): 745 to 1,504 s each on 16 vCPUs (AMD EPYC, Intel Xeon).", "r²SCAN relaxation of the stack in our DFT code, 10 runs (248 atoms): 373 to 934 s each on 16 vCPUs (AMD EPYC, Intel Xeon)."]}